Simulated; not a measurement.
{"formula": "ScTiGe", "space_group": "I4/mmm", "property": "plasma frequency and Fermi velocity", "method": {"name": "r²SCAN", "program": "The DFT code and BoltzTraP2 26.3.1", "known_error": "In our tests on 28 metals, its plasma frequencies missed the measured ones by 13% in the median and were mostly too high, most of all in the magnets Fe and FeSn, at 1.7 and 2.6 times the measured."}, "notes": ["BoltzTraP2 interpolated the bands from 525 irreducible k-points. The sums over the Fermi surface are at 300 K, without spin–orbit coupling. The plasma frequency is Drude's, unscreened. All electrons are taken to have one mean free path λ, which isn't calculated. Correlations that make electrons heavier are left out.", "These are the figures of the magnetic order that is given, and can change much with that order.", "The remaining notes are on the crystal's structure and ground state.", "r²SCAN can give a metal moments that are too large, or that the real one lacks, and can choose the wrong order."], "caution": "The crystal's structure or ground state is in some doubt; see the notes after the results.", "structure": {"cell": {"a": 3.91, "c": 14.681}, "sites": [["Sc", "4e", 0, 0, 0.175], ["Ti", "4c", 0, 0.5, 0], ["Ge", "4e", 0, 0, 0.3689]], "relaxed_in": "r²SCAN", "starting_structure": "a calculated one from the Alexandria database"}, "values": {"plasma_frequency_eV": 2.81, "rms_fermi_velocity_1e5_m_per_s": 3.39, "resistivity_times_mean_free_path_1e-16_ohm_m2": 22.2, "lowest_plasma_frequency_eV": 2.37, "highest_plasma_frequency_eV": 3.01, "resistivity_times_mean_free_path_along_best_axis_1e-16_ohm_m2": 19.1, "resistivity_times_mean_free_path_along_worst_axis_1e-16_ohm_m2": 32.4, "spin_polarisation_of_current_percent": 50}, "ground_state": {"method": "r²SCAN", "program": "dft", "energy_above_hull_meV_per_atom": 17, "magnetic_order": "ferromagnetic"}, "notes_on_the_results": {"notes": ["The plasma frequency is 3.01 eV in the ab plane and 2.37 along c, with a root mean square of 2.81.", "The resistivity times λ is 19.1 × 10⁻¹⁶ Ω m² in the ab plane and 32.4 along c, with a harmonic mean of 22.2.", "The mean plasma frequency is 2.43 eV for the majority spin and 1.41 eV for the minority spin, which add in squares. In these sums the two spins have 0.35 and 0.14 states per eV and atom, with root-mean-square velocities of 3.47 and 3.20 × 10⁵ m/s. With one relaxation time, the current's spin polarisation is 50%, in favour of the majority spin.", "The remaining notes are on the crystal's structure and ground state.", "The crystal lies 17 meV per atom above another structure of this formula, one built by analogy with a form of LuTiGe, in space group P4/nmm."]}, "run_times": {"this_property": ["r²SCAN single point with band energies, 5 runs (6 atoms, 784 k-points, spin-polarised): from 11 s (bands at 87 k-points) to 17 s (bands at 320 k-points) on 16 vCPUs (AMD EPYC), summing to 74 s.", "BoltzTraP2, band interpolation and Boltzmann transport, 3 runs (6 atoms): from 5 s (11 bands, 87 irreducible k-points) to 6 s (10 bands, 525 irreducible k-points) on 4 vCPUs (AMD EPYC), summing to 16 s.", "Together these used 21 vCPU-minutes."]}}